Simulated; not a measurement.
{"formula": "AgHfGeO5", "space_group": "C2/c", "property": "phonon spectrum", "method": {"name": "harmonic phonons by finite displacements in r²SCAN", "program": "Our DFT code for the forces and phonopy 4.13 for the interpolation, with our own scripts for the force constants and sums", "known_error": "In our tests of r²SCAN, 11 of 136 crystals with a measured structure had an imaginary mode, and in 7 crystals whose lowest mode was at 20i to 73i cm⁻¹, VASP's lay within 9 cm⁻¹ of it."}, "notes": ["The force constants are from frozen waves at 8 distinct wavevectors, on a superlattice that is at least 11 Å across.", "Its magnetic state has less symmetry than its space group, as has any distortion that comes with it, which can split modes, and where it makes two kinds of one named point, the softer is listed.", "The LO–TO splitting is from Born charges and ε∞ found by perturbation theory in our DFT code with PBEsol+U, on the crystal as relaxed in PBEsol+U, with a U of 5 eV on Ag, so the longitudinal modes and the highest frequency are less sure than the rest.", "The zone's boundary is listed only where a wave doubles the cell.", "The dispersion's lines are in the reciprocal axes of the conventional cell, and run from Γ up to the wave that doubles the primitive cell. A point with * is interpolated, which is least sure for the lowest branches, and can make a real mode imaginary. At ζ = 0 the longitudinal modes have their shift for that direction. The moments make some equivalent directions unlike. Each line is only one of those, and its indices don't say which.", "A negative frequency is an imaginary one.", "Wavevectors q are in the reciprocal axes of the conventional cell. After ≡ comes the shortest equivalent one.", "The values leave out spin–orbit coupling.", "The remaining notes are on the crystal's structure and ground state.", "r²SCAN can choose the wrong magnetic order, or give one to a crystal that really has none."], "caution": "Some of these results are doubtful; see the notes after them.", "structure": {"cell": {"a": 6.477, "b": 9.158, "c": 7.646, "beta": 113.1}, "sites": [["Ag", "4e", 0, 0.3193, 0.25], ["Hf", "4a", 0, 0, 0], ["Ge", "4e", 0, 0.6877, 0.25], ["O", "4e", 0, 0.0873, 0.25], ["O", "8f", 0.1389, 0.1931, 0.6484], ["O", "8f", 0.1788, 0.4238, 0.9279]], "relaxed_in": "r²SCAN", "starting_structure": "a calculated one from the Alexandria database"}, "values": {"has_imaginary_modes": true, "most_imaginary_frequency_cm-1": -83, "most_imaginary_at": "Γ", "highest_frequency_cm-1": 871, "optical_frequencies_at_gamma_cm-1": [-83, -60, 63, 87, 96, 107, 127, 131, 138, 146, 156, 157, 166, 199, 203, 214, 233, 236, 237, 259, 278, 278, 291, 310, 311, 366, 388, 400, 408, 443, 444, 462, 487, 503, 505, 536, 629, 670, 700, 717, 734, 766, 829, 848, 860], "frequencies_at_zone_boundary_cm-1": {"q = (1/2, 1/2, 1/2)": [-59, -38, 64, 74, 77, 79, 92, 100, 108, 115, 140, 141, 152, 157, 166, 170, 196, 205, 223, 226, 228, 238, 254, 266, 276, 287, 306, 318, 385, 386, 428, 431, 433, 439, 480, 484, 515, 522, 588, 597, 688, 694, 732, 748, 788, 800, 858, 866], "q = (1/2, 1/2, 0)": [-57, -24, 49, 61, 68, 77, 100, 106, 107, 122, 128, 142, 149, 156, 163, 179, 189, 212, 219, 231, 232, 236, 258, 261, 282, 282, 295, 321, 382, 404, 408, 420, 433, 461, 467, 487, 509, 524, 531, 632, 676, 716, 719, 762, 764, 827, 846, 871], "q = (0, 0, 1/2)": [-45, -44, 55, 55, 65, 65, 91, 91, 102, 102, 143, 144, 158, 159, 173, 173, 184, 184, 233, 233, 246, 248, 259, 259, 290, 290, 310, 310, 382, 382, 417, 417, 431, 432, 493, 493, 516, 516, 605, 605, 684, 684, 727, 727, 821, 821, 855, 855], "q = (1, 0, 0) ≡ (0, 1, 0)": [-35, -19, 51, 70, 71, 84, 96, 102, 109, 116, 118, 136, 142, 169, 172, 186, 208, 208, 210, 211, 242, 252, 261, 273, 281, 286, 294, 322, 366, 407, 408, 434, 444, 473, 477, 484, 495, 495, 527, 630, 676, 718, 724, 764, 765, 828, 842, 866], "q = (1, 0, 1/2) ≡ (0, 1, 1/2)": [6, 7, 81, 81, 92, 93, 99, 99, 109, 109, 121, 121, 154, 155, 173, 174, 206, 206, 212, 213, 247, 247, 263, 264, 284, 284, 313, 313, 379, 379, 422, 422, 457, 457, 476, 476, 508, 508, 587, 587, 689, 690, 744, 745, 795, 795, 860, 860]}, "dispersion_cm-1": {"(ζ, 0, 0)": {"ζ = 0": [-83, -32, 0, 0, 0, 63, 89, 97, 112, 127, 138, 141, 146, 156, 158, 166, 199, 203, 221, 233, 236, 245, 259, 278, 291, 291, 310, 311, 366, 397, 401, 408, 443, 444, 486, 500, 505, 517, 536, 629, 686, 701, 717, 734, 804, 829, 848, 860], "ζ = 1/2*": [-40, -29, 56, 62, 76, 92, 94, 99, 109, 116, 129, 141, 147, 152, 156, 191, 196, 212, 212, 223, 228, 242, 260, 266, 280, 284, 293, 322, 382, 403, 413, 420, 433, 449, 471, 485, 520, 521, 527, 631, 684, 705, 739, 748, 767, 822, 850, 870], "ζ = 1": [-35, -19, 51, 70, 71, 84, 96, 102, 109, 116, 118, 136, 142, 169, 172, 186, 208, 208, 210, 211, 242, 252, 261, 273, 281, 286, 294, 322, 366, 407, 408, 434, 444, 473, 477, 484, 495, 495, 527, 630, 676, 718, 724, 764, 765, 828, 842, 866]}, "(0, ζ, 0)": {"ζ = 0": [-83, -58, 0, 0, 0, 63, 87, 98, 107, 127, 131, 139, 146, 156, 157, 166, 201, 214, 226, 236, 237, 251, 259, 278, 279, 291, 311, 313, 382, 389, 408, 443, 444, 456, 462, 487, 503, 505, 536, 629, 670, 717, 734, 741, 766, 836, 848, 860], "ζ = 1/2*": [-66, -37, 39, 49, 70, 86, 88, 96, 108, 118, 126, 135, 138, 157, 167, 175, 199, 213, 216, 220, 245, 260, 263, 270, 280, 293, 296, 318, 375, 394, 409, 441, 445, 462, 465, 485, 504, 505, 531, 629, 669, 721, 724, 759, 765, 829, 845, 865], "ζ = 1": [-35, -19, 51, 70, 71, 84, 96, 102, 109, 116, 118, 136, 142, 169, 172, 186, 208, 208, 210, 211, 242, 252, 261, 273, 281, 286, 294, 322, 366, 407, 408, 434, 444, 473, 477, 484, 495, 495, 527, 630, 676, 718, 724, 764, 765, 828, 842, 866]}, "(0, 0, ζ)": {"ζ = 0": [-83, -27, 0, 0, 0, 63, 94, 97, 114, 127, 131, 138, 146, 156, 166, 173, 199, 203, 223, 233, 236, 246, 259, 278, 287, 291, 310, 311, 366, 400, 407, 408, 443, 444, 470, 503, 505, 536, 560, 629, 676, 701, 717, 734, 808, 829, 848, 860], "ζ = 1/4*": [-74, -22, 32, 36, 56, 62, 86, 96, 107, 125, 133, 141, 147, 159, 171, 172, 191, 198, 228, 231, 243, 246, 258, 271, 288, 290, 310, 312, 371, 394, 404, 421, 434, 440, 479, 502, 507, 527, 578, 624, 678, 694, 721, 732, 812, 827, 851, 858], "ζ = 1/2": [-45, -44, 55, 55, 65, 65, 91, 91, 102, 102, 143, 144, 158, 159, 173, 173, 184, 184, 233, 233, 246, 248, 259, 259, 290, 290, 310, 310, 382, 382, 417, 417, 431, 432, 493, 493, 516, 516, 605, 605, 684, 684, 727, 727, 821, 821, 855, 855]}}, "density_of_states": {"bin_width_cm-1": 50, "percent_of_modes": [1, 11, 11, 9, 10, 10, 3, 4, 8, 5, 5, 1, 2, 3, 5, 3, 3, 4], "percent_imaginary": 4.0}, "mean_frequency_cm-1": null, "zero_point_energy_meV_per_atom": null, "vibrational_entropy_J_per_K_mol_atoms": null, "isochoric_heat_capacity_J_per_K_mol_atoms": null}, "ground_state": {"method": "r²SCAN", "program": "our DFT code", "energy_above_hull_meV_per_atom": 91, "magnetic_order": "antiferromagnetic"}, "notes_on_the_results": {"notes": ["There are imaginary modes at 7 of the 8 wavevectors that were calculated. The lowest calculated mode is 83i cm⁻¹ at Γ. It has 54% of its kinetic energy on O, 35% on Ag and 11% on Ge. O moves furthest. So the crystal would distort at 0 K, unless zero-point motion prevents it. Heat can make such a structure stable, which harmonic phonons can't show.", "The optical frequencies at Γ are without the shift of the longitudinal modes, which takes none above the highest.", "The sums over the modes don't count as values, since they need every mode to be real. With every imaginary mode, which is 4.0% of all, taken as a real one of the same size, the sums over the zone give a mean frequency of 345 cm⁻¹, a zero-point energy of 64.2 meV per atom, and at 298 K an entropy of 23.4 and a heat capacity of 19.2 J/(K·mol of atoms). The lowest gap in the spectrum runs from 327 to 366 cm⁻¹.", "The forces are those of its calculated antiferromagnetic order at 0 K.", "The remaining notes are on the crystal's structure and ground state.", "Without a U, the gap in r²SCAN of a compound with moments on an open d shell can be several times too narrow."]}, "run_times": {"this_property": ["Our DFT code, r²SCAN single point, 232 runs (spin-polarised): from 2.3 min (32 atoms, 192 k-points) to 15 min (64 atoms, 96 k-points) on 16 vCPUs, summing to 24 h.", "Our DFT code, PBEsol+U single point, 4 runs (32 atoms, spin-polarised): from 21 s (24 k-points) to 69 s (105 k-points) on 16 vCPUs (Intel Xeon), summing to 3.0 min.", "Our DFT code, PBEsol+U search for the lowest filling of the orbitals (32 atoms, 8 k-points, spin-polarised, light settings): 32 s on 4 vCPUs (Intel Xeon).", "Our DFT code, PBEsol+U relaxation (32 atoms, 60 k-points, spin-polarised, 10 steps): 2.8 min on 16 vCPUs (Intel Xeon).", "Our DFT code, PBEsol+U single point with band energies, 2 runs (32 atoms, 105 k-points, spin-polarised): 88 s (bands at 67 k-points) and 2.9 min (bands at 213 k-points) on 16 vCPUs (Intel Xeon).", "Our DFT code, PBEsol+U DFPT permittivity and Born charges with their ground state (32 atoms, 64 k-points, further k-points of its own for the field's response, spin-polarised): 9.4 min on 16 vCPUs (Intel Xeon).", "phonopy, phonon spectrum and thermal properties from given force constants (16 atoms): 26 s on 4 vCPUs (Intel Xeon).", "phonopy, phonon density of states from given force constants (16 atoms): 11 s on 4 vCPUs (Intel Xeon).", "phonopy, phonon dispersion from given force constants (16 atoms): 2 s on 4 vCPUs (Intel Xeon).", "Together these used 381 vCPU-hours."]}}